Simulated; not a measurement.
{"material": "amorphous Si₃₉N₃₆C₂₅ at 3.017 g/cm³", "nominal_atomic_percent": {"C": 25.0, "N": 36.0, "Si": 39.0}, "how_its_cells_were_made": "Learned potentials (NEPs) cooled 6 melts of about 100 atoms (starting temperature 4200 to 5200 K) at 10 to 42 K/ps, at the stated density. Of several coolings of each, the amorphous one of lowest energy was annealed by the learned potential PET-MAD. The amorphous ones were 6 from NEP89. VASP, in r²SCAN+rVV10 without spin, then relaxed each glass's atoms at 0 K. Springs hindered gas molecules from forming while it was hot. The density is an input. So fast a quench leaves far more dangling bonds than a real film has, and the composition may really crystallise or unmix.", "cells": 6, "density": {"method": "It's an input.", "g_per_cm3": 3.02}, "pressure": {"method": "The static pressure at that density, in r²SCAN+rVV10 by our DFT code.", "known_error": "It was within 1.5 GPa of VASP's in 19 films. It depends on the quench, and isn't a prediction of a deposited film's stress.", "gpa": 1.1}, "thermal_conductivity": {"method": "Calculated by the harmonic theory of Allen and Feldman, in r²SCAN+rVV10 without spin, by our plane-wave PAW DFT code. That relaxed each cell's atoms again at its volume, to 0.003 eV/Å, and found its force constants by perturbation theory, at 500 eV and the k-point (¼, ¼, ¼). They were interpolated to 4×4×4 wavevectors, with the long-ranged forces of the Born charges. Those forces are left out in cells 3 and 5, where the filled and empty levels at that k-point, which may be a defect's, lie within 0.5 eV, and the levels there are smeared by 0.05 eV. A mode's diffusivity sums its couplings to the others by the heat flux, and we gave that sum's delta function a Gaussian's standard deviation of 1.9 meV, which is four spacings of the lower half of the modes. The modes have Bose–Einstein statistics, and the structure is frozen at every temperature. Anharmonicity, the long free paths of sound waves, any electrons' heat and a film's interfaces are left out.", "known_error": "It failed its check, and can read far too low. For 17 films of silicon nitride, silicon and carbon at room temperature, it gave a median 0.7 of the measured value, and 0.4 to 1.0 for eight in ten. It told them apart no better than one constant does. Hydrogenated silicon came out at a third of the measured value, and a bulk diamond-like carbon at under a tenth. Three carbon films read 0.8 to 1.5 at room temperature, and 0.4 to 0.9 at 100 K.", "numerical_tests": "In tests on ten networks' cells, more k-points moved the value at 300 K by 1% or less, and the Born charges' forces by up to 3%. Twice the atoms raised silicon's by 11%. VASP's force constants, with our own sum, agreed within about 1% in one cell.", "cautions": ["Some of these results are doubtful; see the notes after them."], "at_300_k_w_per_m_k": 1.46, "its_standard_error_over_the_cells": 0.02, "by_cell_at_300_k_w_per_m_k": {"1": 1.45, "2": 1.54, "3": 1.43, "4": 1.46, "5": 1.4, "6": 1.49}, "thermal_diffusivity_at_300_k_mm2_per_s": 0.681, "by_temperature_w_per_m_k": {"100 K": 0.527, "150 K": 0.87, "200 K": 1.13, "250 K": 1.32, "300 K": 1.46, "400 K": 1.64, "500 K": 1.75, "600 K": 1.81}, "notes_on_the_results": {"cautions": ["In cells 2 and 6, halving or doubling the Gaussian changes the value at 300 K by 10 to 13%.", "In every cell, halving or doubling the Gaussian changes the value at 100 K by 19 to 30%."]}}, "minimum_thermal_conductivity": {"method": "Cahill and Pohl's formula, for comparison, with the speeds of sound from Voigt's averages of VASP's r²SCAN+rVV10 elastic constants. For those a learned potential proposed how the ions follow a strain.", "known_error": "For 17 films, the value at 300 K was a median 0.75 of the measured one, and 0.55 to 1.5 for eight in ten. It told them apart no better than one constant does.", "longitudinal_and_transverse_speeds_km_per_s": [10.7, 6.19], "at_300_k_w_per_m_k": 1.6, "at_high_temperature_w_per_m_k": 2.7}, "thermodynamics": {"method": "Our harmonic sums over the same r²SCAN+rVV10 modes of our DFT code, at constant volume.", "known_error": "They weren't checked against measurements. They leave out anharmonicity, expansion, the glass transition and the configurational entropy.", "heat_capacity_j_per_g_k": {"100 K": 0.153, "150 K": 0.311, "200 K": 0.462, "250 K": 0.597, "300 K": 0.711, "400 K": 0.883, "500 K": 0.998, "600 K": 1.07}, "vibrational_entropy_at_300_k_j_per_k_and_mole_of_atoms": 9.54, "zero_point_energy_mev_per_atom": 114.0}, "vibrations": {"method": "Our sums over the same harmonic r²SCAN+rVV10 modes and Allen–Feldman diffusivities of our DFT code, with the cells pooled. A participation ratio is 1 where all atoms share a mode's energy equally.", "known_error": "They weren't checked against measurements. In four cells of various glasses, VASP's wavenumbers agreed within about 5 cm⁻¹ (root mean square). So small a cell describes the lowest band poorly, and overstates a localised mode's participation ratio.", "columns": ["per cent of the modes", "their mean diffusivity in mm²/s", "per cent of the conductivity at 300 K", "their mean participation ratio at Γ", "per cent of the infrared intensity at Γ, by the Born charges of cells 1, 2, 4 and 6"], "by_wavenumber_per_cm": {"0 to 200": [5.9, 1.659, 25.7, 0.45, 1.1], "200 to 400": [24.9, 0.805, 45.5, 0.48, 5.1], "400 to 600": [21.8, 0.547, 21.0, 0.45, 12.4], "600 to 800": [17.5, 0.242, 5.2, 0.28, 27.5], "800 to 1000": [18.7, 0.174, 2.3, 0.21, 39.0], "1000 to 1200": [7.9, 0.101, 0.4, 0.1, 9.4], "1200 to 1400": [1.7, 0.014, 0.0, 0.04, 2.3], "1400 to 1600": [1.3, 0.007, 0.0, 0.03, 2.1], "1600 to 1800": [0.1, 0.0, 0.0, 0.02, 0.0], "1800 to 2000": [0.3, 0.022, 0.0, 0.02, 1.1], "2000 to 2200": [0.1, 0.0, 0.0, 0.02, 0.0]}}, "dielectric_response": {"method": "Perturbation theory in r²SCAN+rVV10 by our DFT code, on a shifted 2×2×2 mesh, with the ions' part from the harmonic modes at Γ. One soft mode can dominate that part in a cell, so these are medians over cells 1, 2, 4 and 6.", "known_error": "These weren't checked against measurements, and defect levels in a quenched cell's gap can inflate them. In 16 cells the electronic constant was a median 7% above that of a method in VASP, and the static one 11%.", "electronic_dielectric_constant": 6.83, "static_dielectric_constant": 12.1, "mean_born_charges_e": {"C": -1.13, "N": -2.71, "Si": 3.27}}, "run_times": ["r²SCAN+rVV10 relaxation, perturbation theory with a field and Allen–Feldman sums in our DFT code, 4 runs (100 atoms): 413 to 662 s each on 16 vCPUs (AMD EPYC).", "r²SCAN+rVV10 relaxation, perturbation theory and Allen–Feldman sums in our DFT code, 2 runs (100 atoms): 434 to 442 s each on 16 vCPUs (AMD EPYC)."]}